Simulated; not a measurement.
{"formula": "RbMnScTe3", "space_group": "Cmcm", "property": "altermagnetism and spin splitting", "method": {"name": "r²SCAN+rVV10", "program": "dft", "known_error": "Its classing of a given order agreed with a second analysis for all 137 antiferromagnets in our tests, so it is as sure as the calculated order and structure."}, "notes": ["In the calculated order, spins are opposed in all of the Mn–Mn pairs at 4.27 Å and in none at 5.76 Å. The real crystal's pattern can be another.", "The values leave out spin–orbit coupling.", "The remaining notes are on the crystal's structure and ground state.", "Without a U, the gap in r²SCAN+rVV10 of a compound with moments on an open d shell can be several times too narrow.", "With spin–orbit coupling a gap in r²SCAN+rVV10 is usually too narrow, so it needn't be nearer the real one than the gap without.", "r²SCAN+rVV10 can choose the wrong magnetic order, or give one to a crystal that really has none."], "caution": "The crystal's structure or ground state is in some doubt; see the notes after the results.", "values": {"is_altermagnet": false, "largest_spin_moment_within_a_sphere_μB": 4.19}, "structure": {"cell": {"a": 4.269, "b": 16.026, "c": 11.262}, "sites": [["Rb", "4c", 0, 0.2513, 0.25], ["Mn", "4c", 0, 0.5384, 0.25], ["Sc", "4a", 0, 0, 0], ["Te", "4c", 0, 0.9354, 0.25], ["Te", "8f", 0, 0.376, 0.5475]], "relaxed_in": "r²SCAN+rVV10", "starting_structure": "a calculated one from the Alexandria database"}, "ground_state": {"method": "r²SCAN+rVV10", "program": "dft", "energy_above_hull_meV_per_atom": 0, "magnetic_order": "antiferromagnetic"}, "notes_on_the_results": {"notes": ["It isn't an altermagnet, since a translation takes one spin's atoms to the other's, which makes the two spins' bands the same at every k-point. None of the orders that were searched is one.", "The remaining notes are on the crystal's structure and ground state.", "The ground state's band edges weren't searched for again with spin–orbit coupling, so its gap with that may be too wide."]}}